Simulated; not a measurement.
{"formula": "Ag3CuS2", "space_group": "I4_1/amd", "property": "the gap and the moments in a hybrid functional", "method": {"name": "a hybrid functional, starting from the crystal as relaxed in r²SCAN", "program": "dft", "settings": {"hybrid": "B3LYP"}, "run_in": "B3LYP", "as_run": ["The DFT code calculated the crystal as relaxed in r²SCAN, with no atom moved, in B3LYP, which has 20% exact exchange at every range, with parameters fitted to molecules."], "in_general": "Bands and any moments are made self-consistent in the hybrid from the ground state's magnetic order, with atoms held and without spin–orbit coupling. The less a crystal screens, the more exact exchange it needs. In our tests against 125 nonmagnetic solids' measured gaps, HSE06 was mostly nearer where PBE0 gave under 5 eV, which averaged 0.5 too wide. PBE0 was nearer above. Beyond 6.5 eV both fell short. The DFT code gives the levels and the moments, and our own scripts find the band edges among them."}, "notes": ["The DFT code calculated the crystal as relaxed in r²SCAN, with no atom moved, in B3LYP, which has 20% exact exchange at every range, with parameters fitted to molecules."], "values": {"band_gap_by_B3LYP_in_eV": 1.28}, "structure": {"origin_choice": 2, "cell": {"a": 8.537, "c": 12.064}, "sites": [["Ag", "8c", 0, 0, 0], ["Ag", "16g", 0.3153, 0.5653, 0.875], ["Cu", "8e", 0, 0.25, 0.2245], ["S", "16h", 0, -0.0023, 0.2131]], "relaxed_in": "r²SCAN", "starting_structure": "a measured one from the Crystallography Open Database"}, "notes_on_the_results": {"notes": ["Band gap (B3LYP): 1.28 eV, direct, at Γ. r²SCAN's own gap is 0.47 eV, and direct."]}, "run_times": {"this_calculation": ["B3LYP single point (24 atoms, 75 k-points): 2.0 min on 16 vCPUs (AMD EPYC).", "B3LYP single point with band energies (24 atoms, 75 k-points, bands at 4 k-points): 69 s on 32 vCPUs (AMD EPYC).", "Together these used 68 vCPU-minutes."]}}